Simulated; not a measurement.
{"formula": "CdSiP2", "space_group": "I-42d", "property": "the elastic constants, and the bulk, shear and Young's moduli", "method": {"name": "small strains, starting from the crystal as relaxed in vdW-DF3-opt2", "program": "VASP 6.6.1", "run_in": "vdW-DF3-opt2", "as_run": ["VASP strained the relaxed crystal, in vdW-DF3-opt2."], "in_general": "The cell is strained slightly along each independent direction, its atoms are relaxed, and the elastic constants are read from the stresses, in the ground state's own method and magnetic order. The moduli are Hill's means for a dense polycrystal at 0 K. They say how a perfect crystal gives at first, and nothing of when it yields or breaks. Our DFT code, VASP or ABINIT gives the forces and stresses, and our own scripts fit the constants to them. Outside our DFT code they also relax the atoms, and they correct VASP's stress for its cutoff."}, "notes": ["VASP strained the relaxed crystal, in vdW-DF3-opt2."], "structure": {"cell": {"a": 5.681, "c": 10.533}, "sites": [["Cd", "4a", 0, 0, 0], ["Si", "4b", 0, 0, 0.5], ["P", "8d", 0.2938, 0.25, 0.125]], "relaxed_in": "vdW-DF3-opt2", "starting_structure": "a calculated one from the Open Quantum Materials Database"}, "values": {"bulk_modulus_in_GPa": 79, "shear_modulus_in_GPa": 39, "Young's_modulus_in_GPa": 101}, "notes_on_the_results": {"notes": ["Elastic constants in GPa (atoms relaxed under strains of about 1%, x along a and y in the plane of a and b): C₁₁ = 119, C₁₂ = 57.8, C₁₃ = 63.7, C₃₃ = 104, C₄₄ = 53.1, C₆₆ = 50.3.", "A polycrystal, by Hill's mean: bulk modulus 79.0 GPa, shear modulus 39.1 GPa, Young's modulus 101 GPa, Poisson's ratio 0.29."]}, "run_times": {"this_calculation": ["The learned potential PET-OMat, finite-difference Hessian to precondition DFT's relaxation, 5 runs (8 atoms): 7 to 11 s each on 4 vCPUs (AMD EPYC), summing to 45 s.", "VASP, vdW-DF3-opt2 relaxation in a fixed cell for the elastic constants, 5 runs (8 atoms, 5×5×5 k-mesh): from 64 s to 8.9 min (both of those: 2 steps) on 16 vCPUs, summing to 15 min.", "Together these used 4.1 vCPU-hours."]}}